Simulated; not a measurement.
{"formula": "Rh3In2Se2", "space_group": "R-3m", "property": "electric field gradients and quadrupole couplings", "method": {"name": "r²SCAN", "program": "dft", "known_error": "In our tests on 74 crystals, 83 quadrupole couplings of various elements lay typically 10% from the measured ones, and within 25% four times in five, though small ones can be far off."}, "notes": ["The gradients are for atoms at rest. Vzz is the tensor's principal value of largest size. A coupling is the size of eQVzz/h, for the isotope's tabulated quadrupole moment Q (Stone, IAEA, INDC(NDS)-0833, 2021). A site's number counts its element's sites in the structure's order.", "Spin–orbit coupling is left out, which can move the gradients at and beside In. In our tests it moved some heavy elements' by next to nothing, and Bi's in Bi₂Se₃ by over half."], "caution": "Some of these results are doubtful; see the notes after them.", "structure": {"cell": {"a": 5.677, "c": 14.122}, "sites": [["Rh", "9d", 0.5, 0, 0.5], ["In", "3a", 0, 0, 0], ["In", "3b", 0, 0, 0.5], ["Se", "6c", 0, 0, 0.2902]], "relaxed_in": "r²SCAN", "starting_structure": "a calculated one, made by putting other elements into a structure from the Materials Project or the Crystallography Open Database and relaxing it with the learned potential PET-OMat"}, "values": {"sites": {"Rh": {"Vzz_1e21_V_per_m2": 1.85, "asymmetry": 0.59}, "In1": {"Vzz_1e21_V_per_m2": -23.8, "asymmetry": 0.0, "Vzz_axis": "along c", "isotope": "115In", "quadrupole_coupling_size_MHz": 444, "highest_NQR_line_MHz": 74.0}, "In2": {"Vzz_1e21_V_per_m2": 20.4, "asymmetry": 0.0, "Vzz_axis": "along c (towards a neighbouring Se)", "isotope": "115In", "quadrupole_coupling_size_MHz": 381, "highest_NQR_line_MHz": 63.5}, "Se": {"Vzz_1e21_V_per_m2": -8.14, "asymmetry": 0.0}}}, "ground_state": {"method": "r²SCAN", "program": "dft", "energy_above_hull_meV_per_atom": 7, "magnetic_order": "none"}, "notes_on_the_results": {"notes": ["By Löwdin's projections, In1's p orbital along the axis of Vzz holds 0.80 electrons, and the two across it 0.49 each on average; In2's p orbital along the axis of Vzz holds 0.46 electrons, and the two across it 0.69 each on average. These counts move charge from anions to cations, so they compare only between sites with like neighbours, and to about 0.03 electron. In our tests such counts followed large changes of a gradient, but not always those of about 10%.", "At Rh and Se, a coarser mesh of k-points may change the gradient by up to a quarter, or by 0.04 × 10²¹ V/m² where it is small."]}, "run_times": {"this_property": ["r²SCAN single point with electric field gradients (7 atoms, 15×15×15 k-mesh): 13 s on 16 vCPUs (AMD EPYC).", "r²SCAN single point with electric field gradients (7 atoms, 11×11×11 k-mesh): 21 s on 4 vCPUs (AMD EPYC).", "r²SCAN single point (7 atoms, 9×9×9 k-mesh): 17 s on 4 vCPUs (AMD EPYC).", "Together these used 6.0 vCPU-minutes."]}}